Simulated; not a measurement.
{"step": "cyclo[CCCH2CHCCHCHCH2]* → cyclo[CCCH2CHCCCHCH2]* + H*", "face": "Rh(211)", "about": "Part of a network of reactions for the thermal atomic layer deposition of Rh on itself. The slab was cut from the crystal at rev-vdW-DF2's lattice (a = 3.811 Å), and is 8.4 Å thick, with its lowest 50% of atoms held. It has (111) terraces three atoms wide, between (100) steps. In rev-vdW-DF2's tests of this slab with Cl, CO and an adatom, a finer k-mesh than the energies' moved an energy of adsorption by up to 0.02 eV (1.3%), a wider cell (where the site was the same) by 0.006 eV (0.4%), and more held layers by 0.03 eV (1.7%), where the percentages are of those energies' mean size. The clean slab has no moment in rev-vdW-DF2, but r²SCAN+rVV10 has a magnetic state that is 2 meV an atom lower, which isn't used.", "method": "Plane-wave PAW DFT in our DFT code. rev-vdW-DF2 made the structures and vibrations, from starts that learned potentials proposed, and r²SCAN+rVV10, optB88-vdW and RPBE are single points on those structures. optB88-vdW is close kin to rev-vdW-DF2, so their agreement shows little, and RPBE has no dispersion, so it binds large fragments too weakly. A star marks what is adsorbed. Each fragment is alone in its cell on a clean face, where a film that grows is crowded and rough. Energies are electronic, with no zero-point energy unless they say so. The slab is Rh72, with its lowest 36 atoms held, in a cell of 1.07 nm² by 25 Å, with a dipole correction. Its k-mesh is 2×2 shifted for structures and 3×3 for energies, which are extrapolated from a Gaussian smearing of 0.2 eV. Each energy had a search for lower electronic states. rev-vdW-DF2's also tested for a magnet, and the other methods have spin only where it found one. Wavenumbers are with the slab held still, so by the reduced mass the stretch of a bond to one of its atoms is too low, by up to about half where that atom is much the lighter. Reactants and products are each at their lowest found, and apart, from runs that aren't among those timed here. Atoms count as bonded within 1.22 times the sum of their covalent radii plus 0.1 Å, and hollows of different stacking aren't told apart.", "search": "The learned potential PET-MAD began 18 scans and 40 guesses with the bonds half made, and refined the lowest, which it also tried at 24 other places. Another learned potential climbed from 32 copies of the lowest tops. DFT tried 1 of the lowest paths, and a lower one may exist. Moves between sites and conformers are taken to be faster than the step. One calculator jumped between all these structures, which is the likely cause of any warning on its trajectory's energy.", "known_errors": ["Against 15 barriers of small molecules on Ru, Rh, Ir and NiAl, derived from measurements (three are those of functionals that match molecular beams, one of them RPBE), the mean absolute error was 0.41 eV (46% of the mean size) in rev-vdW-DF2, 0.50 (55%) in r²SCAN+rVV10, 0.35 (39%) in optB88-vdW and 0.16 (18%) in RPBE. On average rev-vdW-DF2 put the 7 from the gas 0.56 eV (77%) too low, the 5 splittings on the surface 0.29 eV (31%) too low and the 3 recombinations 0.28 eV (22%) too high. In rev-vdW-DF2, 29 differences between them of over 0.2 eV (0.87 on average) were 58% off, and 86% had the right sign. So rev-vdW-DF2 missed our pass mark (0.2 eV and 25%, with differences under 50% off and 85% right in sign). RPBE met it. Trends between faces are barely tested. No measured case had a halogen, a precursor or a large ligand, or was on Mo or a silicide.", "A random 162 steps were searched again on PET-MAD alone, about three times as hard and from another seed. In rev-vdW-DF2 its top was over 0.1 eV lower (about 14% of a typical barrier) in 24, and that much higher in 11. Only 10 of the lower ones were converged saddles that lead to the products, and those were at most 0.5 eV lower.", "As a test of the program alone, VASP made r²SCAN+rVV10 single points on the same structures for 1099 steps of smaller fragments without spin. Its barriers differed from our DFT code's by a mean 0.004 eV (0.6% of their mean size), and by at most 0.03."], "outcome": "The top is a saddle that was converged on DFT's forces, with a negative curvature along its mode. DFT relaxations from its two sides gave the structures before and after it. Those could stop at 0.05 eV/Å, so either may be a shelf and no true minimum.", "top_above_the_reactants_eV": {"rev-vdW-DF2": 0.27, "r²SCAN+rVV10": 0.26, "optB88-vdW": 0.31, "RPBE": 0.29, "range": "0.05 eV, 18% of their mean size (0.05 eV without RPBE)"}, "reaction_energy_eV": {"rev-vdW-DF2": -0.33, "r²SCAN+rVV10": -0.38, "optB88-vdW": -0.3, "RPBE": -0.32, "range": "0.08 eV, 24% of their mean size (0.08 eV without RPBE)", "signs": "agree"}, "rates": {"about": "By transition-state theory, at kT/h over the highest in free energy of the top and the two sides, with no tunnelling, diffusion or count of equivalent paths. Where two fragments meet, a constant is per site, and is to be multiplied by both coverages. The adsorbate's atoms vibrate harmonically on a rigid slab, with imaginary modes and those under 50 cm⁻¹ raised to that, which understates the entropy of what is loosely bound.", "°C": [200, 300, 400], "forward": {"rev-vdW-DF2_zero_point_change_to_the_top_eV": -0.1, "rev-vdW-DF2_prefactor_over_the_top_at_300_°C_per_s": "6.4e+12", "log10_rate_constant_per_s": {"rev-vdW-DF2": [11.0, 11.3, 11.6], "r²SCAN+rVV10": [11.0, 11.4, 11.7], "optB88-vdW": [10.5, 11.0, 11.3], "RPBE": [10.7, 11.1, 11.4], "range": [0.5, 0.4, 0.4], "range_without_RPBE": [0.5, 0.4, 0.4]}}, "backward": {"rev-vdW-DF2_zero_point_change_to_the_top_eV": -0.01, "rev-vdW-DF2_prefactor_over_the_top_at_300_°C_per_s": "6.7e+12", "log10_rate_constant_per_s": {"rev-vdW-DF2": [6.5, 7.6, 8.4], "r²SCAN+rVV10": [6.0, 7.2, 8.1], "optB88-vdW": [6.3, 7.5, 8.3], "RPBE": [6.4, 7.5, 8.4], "range": [0.5, 0.4, 0.3], "range_without_RPBE": [0.5, 0.4, 0.3]}}}, "in_rev-vdW-DF2": {"apart": {"cyclo[CCCH2CHCCHCHCH2]*": "C to 2 Rh (×4); H to 1 Rh; C to 1 Rh (×2)", "cyclo[CCCH2CHCCCHCH2]*": "C to 2 Rh (×4); C to 1 Rh (×2)", "H*": "H to 2 Rh"}, "along_the_path": {"before": {"eV_against_the_top_on_the_structures_mesh": -0.28, "parting_C2–H3_Å": 1.15, "bonded": "C to 2 Rh (×4); H to 1 Rh; C to 1 Rh (×2)"}, "top": {"eV_against_the_top_on_the_structures_mesh": 0.0, "parting_C2–H3_Å": 1.58, "bonded": "C to 2 Rh (×4); H to 1 Rh; C to 1 Rh (×2)"}, "after": {"eV_against_the_top_on_the_structures_mesh": -0.62, "parting_C2–H3_Å": 2.88, "bonded": "C to 2 Rh (×4); H to 2 Rh; C to 1 Rh (×2)"}}, "at_the_top": {"bonds_to_the_slab_Å": {"C1–Rh(s)": [2.06, 2.12], "C2–Rh(s)": [2.07, 2.21], "H3–Rh(s)": [1.64], "C4–Rh(s)": [2.2], "C9–Rh(s)": [2.08, 2.09], "C10–Rh(s)": [2.08, 2.08], "C14–Rh(s)": [2.18]}, "own_bonds_Å": {"C1–C2": 1.43, "C2–C4": 1.47, "C4–C6": 1.53, "C6–C9": 1.52, "C9–C10": 1.44, "C10–C11": 1.52, "C1–C14": 1.46, "C11–C14": 1.54}, "bader_charge_e": -0.67, "bader_charges_e": {"C1": -0.21, "C2": -0.17, "C4": -0.06, "C6": 0.05, "C9": -0.2, "C10": -0.2, "C11": 0.05, "C14": -0.05}, "work_function_eV": {"clean": 5.15, "with_it": 4.57}, "d_band_centre_of_the_bonded_atoms_when_clean_eV": -1.75, "largest_move_of_a_slab_atom_Å": 0.18, "wavenumbers_cm-1": "829i 170 214 244 260 300 321 356 374 384 410 474 502 567 583 610 652 714 722 782 817 827 870 913 953 986 1024 1099 1123 1162 1183 1206 1261 1279 1302 1339 1385 1409 1767 2863 2869 2940 2941 2960 2983", "structure_Å": "C1 0.00 0.00 1.16; C2 1.13 -0.87 1.23; H3 2.45 -0.15 1.71; C4 1.37 -2.30 1.44; H5 2.24 -2.52 2.08; C6 0.21 -3.27 1.71; H7 0.65 -4.28 1.79; H8 -0.25 -3.04 2.69; C9 -0.86 -3.28 0.63; C10 -1.98 -2.38 0.63; C11 -2.19 -1.32 1.70; H12 -3.26 -1.07 1.77; H13 -1.88 -1.72 2.69; C14 -1.44 -0.01 1.42; H15 -1.78 0.80 2.08; Rh(s) 0.22 -0.83 -0.78; Rh(s) 0.51 1.66 0.06; Rh(s) 2.64 -0.07 0.08; Rh(s) 2.26 -2.61 -0.55; Rh(s) -0.15 -3.42 -1.32; Rh(s) -1.57 -5.15 0.01; Rh(s) -2.25 -1.71 -1.33; Rh(s) -3.65 -3.46 0.01; Rh(s) -1.93 0.82 -0.54"}}, "run_times": ["a search for a fragment's poses with the learned potential PET-MAD (87 atoms): 847 s on 16 vCPUs (Intel Xeon).", "a search for a step's saddles with the learned potential PET-MAD (87 atoms): 726 s on 16 vCPUs (AMD EPYC).", "rev-vdW-DF2 search for a saddle and its ends in our DFT code, with the learned potential PET-MAD choosing the steps (87 atoms): 612 s on 16 vCPUs (Intel Xeon).", "rev-vdW-DF2 relaxation of a slab in our DFT code (72 atoms): 34 s on 16 vCPUs (AMD EPYC).", "rev-vdW-DF2 single point on a slab in our DFT code, with a search for lower electronic states, 3 runs (72 to 87 atoms): 25 to 490 s each on 16 vCPUs (AMD EPYC).", "r²SCAN+rVV10 single point on a slab in our DFT code, with a search for lower electronic states, 2 runs (72 to 87 atoms): 122 to 257 s each on 16 vCPUs (AMD EPYC, Intel Xeon).", "optB88-vdW single point on a slab in our DFT code, with a search for lower electronic states, 2 runs (72 to 87 atoms): 38 to 68 s each on 16 vCPUs (AMD EPYC).", "RPBE single point on a slab in our DFT code, with a search for lower electronic states, 2 runs (72 to 87 atoms): 29 to 53 s each on 16 vCPUs (AMD EPYC).", "searches for saddles and their ends with a learned potential, and not DFT (87 atoms): 28 s on one shared H100.", "rev-vdW-DF2 force constants of an adsorbate by finite differences in our DFT code, 3 runs (87 atoms): 594 to 767 s each on 16 vCPUs (AMD EPYC, Intel Xeon)."]}